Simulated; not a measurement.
{"formula": "LaInO3", "space_group": "Pnma", "property": "core-level shift in X-ray photoemission", "of": {"line": "La 3d", "reference": "fcc lanthanum, in space group 225"}, "method": {"name": "r²SCAN without spin–orbit coupling, with a core electron taken out of one atom in a supercell of 80 atoms, and the valence electrons relaxed (ΔSCF). Our own script subtracts the reference crystal's result", "program": "VASP 6.6.1, with our DFT code and pydefect 0.10.1 for a charged supercell's images", "known_error": "We have set no line of La against a measurement, and it may miss by more than other elements' did. In our tests on 16 lines of oxides with a gap, 11 shifts were 0.4 to 1.5 eV above the measured ones, by 1.1 on average, and the others, which were Ti's and those of the narrow-gap Bi₂O₂Se, were up to 0.8 below them."}, "notes": ["The hole leaves the supercell charged. The screening part includes a correction of +0.45 eV for its periodic images, with the electrons' permittivity of 4.4 to 4.5 that our DFT code gives in r²SCAN.", "Counted from the valence band's top, as the known error's measurements of such crystals are too, a shift tells as much of that top as of the atom's charge. Counted from the Fermi level, as most spectra are, the line would lie higher by up to that top's real distance from the conduction band. The top is r²SCAN's, whose error differs between kinds of state, so a small shift between two crystals with unlike tops may be the functional's.", "A real line of La is often split, since a hole can change the filling of the f shell or couple to it, and this gives only one energy for it. The shell needn't screen the hole here as it does in the reference, which can itself shift the line by 1 eV or more. In our tests, a second code's shift was 0.7 eV lower than VASP's for La in LaN, and 1.2 for Ce in CeO₂.", "A positive shift is a higher binding energy than the reference's. The initial-state part is from the level's depth in the ground state, and the screening part is positive where the hole is screened less well than in the reference. Satellites, vibrations and surfaces are left out.", "The level's depth is from the crystal's own cell, and the screening part from two runs of the supercell with the same settings, with the hole and without. There the hole's atom is a species of its own, and the others may have softer PAW files.", "The reference was calculated at its structure as relaxed in r²SCAN.", "The remaining notes are on the crystal's structure and ground state.", "The gap in r²SCAN is typically 20 to 30% too narrow, by our tests."], "caution": "The crystal's structure or ground state is in some doubt; see the notes after the results.", "structure": {"cell": {"a": 5.95, "b": 8.251, "c": 5.735}, "sites": [["La", "4c", 0.0533, 0.25, 0.4845], ["In", "4a", 0, 0, 0], ["O", "4c", 0.4552, 0.25, 0.6129], ["O", "8d", 0.1983, 0.5597, 0.696]], "relaxed_in": "r²SCAN", "starting_structure": "a measured one from the Crystallography Open Database"}, "values": {"binding_energy_shift_eV": 0.63, "initial_state_part_eV": -3.28, "screening_part_eV": 3.91, "counted_from": "the valence band's top", "reference_counted_from": "the Fermi level"}, "ground_state": {"method": "r²SCAN", "program": "our DFT code", "energy_above_hull_meV_per_atom": 0, "magnetic_order": "none"}, "notes_on_the_results": {"notes": ["Only the shift is given, since we have no measured line of the reference to set a scale.", "The remaining notes are on the crystal's structure and ground state.", "Only estimates put some other structures of this formula higher, so one may still be lower. They rest partly on a stored DFT result in our DFT code's r²SCAN, and partly on structures that a learned potential relaxed, and DFT didn't."]}, "run_times": {"this_property": ["Our DFT code, r²SCAN DFPT permittivity and Born charges with their ground state (20 atoms, 36 k-points, further k-points of its own for the field's response): 65 s on 4 vCPUs (Intel Xeon).", "pydefect, image-charge correction: 2 s on 4 vCPUs (AMD EPYC).", "Its runs, timed or not, include those on its reference."]}}